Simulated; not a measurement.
{"formula": "La8RuRhIr2", "space_group": "P2/m", "property": "Mössbauer parameters", "of": {"nucleus": "99Ru"}, "method": {"name": "r²SCAN", "program": "dft", "known_error": "In our tests its isomer shifts missed 11 measured ones by 0.06 mm/s on average, of a range of 1.9."}, "notes": ["The parameters are for atoms at rest. Velocities are for the γ ray of 89.4 keV. The coupling is eQVzz, for the excited level's tabulated quadrupole moment Q of +231 mb (Stone, IAEA, INDC(NDS)-0833, 2021).", "The isomer shift is against Ru metal, from the density at the nucleus by a straight line that is fitted to the measured shifts of 11 sites. Four of those are complex ions, which we calculated in salts of our own choice. We haven't compared this nucleus's calculated couplings with measured ones.", "Spin–orbit coupling is left out, which can move the gradients at and beside Ir. In our tests it moved some heavy elements' by next to nothing, and Bi's in Bi₂Se₃ by over half."], "structure": {"cell": {"a": 6.763, "b": 8.604, "c": 6.815, "beta": 89.96}, "sites": [["La", "2m", 0.2795, 0, 0.3261], ["La", "2n", 0.2829, 0.5, 0.3292], ["La", "4o", 0.2165, 0.2461, 0.8285], ["Ru", "1a", 0, 0, 0], ["Rh", "1b", 0, 0.5, 0], ["Ir", "2l", 0.5, 0.2503, 0.5]], "relaxed_in": "r²SCAN", "starting_structure": "a calculated one from the Alexandria database"}, "values": {"sites": {"Ru": {"isomer_shift_mm_per_s": 0.41, "quadrupole_coupling_mm_per_s": 0.28, "Vzz_1e21_V_per_m2": 3.63, "asymmetry": 0.61, "Vzz_axis": "along b"}}}, "ground_state": {"method": "r²SCAN", "program": "dft", "energy_above_hull_meV_per_atom": 15, "magnetic_order": "none"}, "notes_on_the_results": {"notes": ["By Löwdin's projections, Ru's d orbitals hold 7.58 electrons, and dxy + dx²−y² − (dxz + dyz)/2 − dz² is −0.02, with z along the axis of Vzz. These counts move charge from anions to cations, so they compare only between sites with like neighbours, and to about 0.03 electron. A positive imbalance makes Vzz more positive, but uneven p orbitals, which aren't counted, often outweigh it."]}, "run_times": {"this_property": ["r²SCAN single point with electric field gradients, 2 runs (12 atoms): 18 s (216 k-points) and 37 s (490 k-points) on 16 vCPUs (AMD EPYC).", "r²SCAN single point (12 atoms, 216 k-points): 46 s on 16 vCPUs (Intel Xeon).", "Together these used 27 vCPU-minutes."]}}